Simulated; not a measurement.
{"formula": "Ti2FeRh5B2", "space_group": "P4/mbm", "property": "a calculation that gave no result", "of": {"calculation": "magnetocrystalline anisotropy", "settings": {"functional": "r2SCAN", "self-consistent": false}}, "method": {"name": "magnetocrystalline anisotropy, for the crystal as relaxed in r²SCAN", "program": "dft"}, "notes": ["The remaining notes are on the crystal's structure and ground state.", "r²SCAN puts the magnetic metals Cr, Fe and Co too low in energy beside many of their compounds, so one that has been made can seem unstable, most of all where that element is among its competing phases.", "r²SCAN can give a metal moments that are too large, or that the real one lacks, and can choose the wrong order."], "structure": {"cell": {"a": 9.123, "c": 3.013}, "sites": [["Ti", "4g", 0.176, 0.676, 0], ["Fe", "2a", 0, 0, 0], ["Rh", "2c", 0, 0.5, 0.5], ["Rh", "8j", 0.0718, 0.2153, 0.5], ["B", "4g", 0.3747, 0.8747, 0]], "relaxed_in": "r²SCAN", "starting_structure": "a calculated one from the Materials Project"}, "ground_state": {"method": "r²SCAN", "program": "dft", "energy_above_hull_meV_per_atom": 63, "magnetic_order": "ferromagnetic"}, "notes_on_the_results": {"notes": ["The anisotropy is not settled, since the spins' response to spin–orbit coupling comes out unstable. An unstable response may be the method's fault, or the calculated collinear order may be no minimum."]}, "run_times": {"this_calculation": ["r²SCAN single point with force-theorem magnetic anisotropy, stopped by an error, 3 runs (20 atoms, 162 k-points, spin-polarised): 71 s to 3.3 min each on 16 vCPUs (AMD EPYC), summing to 6.0 min."]}}